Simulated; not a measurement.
{"formula": "Lu2Zn17", "space_group": "R-3m", "property": "relaxed structure and formation energy", "method": {"name": "r²SCAN", "program": "dft", "known_error": "On alloys and other crystals with few anions or none in our tests, it missed measured formation enthalpies by 0.05 eV per atom and volumes by 1.5% on average. Its competing phases and elements may have used any of our builds. Put on one zero, their energies agreed within 0.13 meV per atom in nine of ten, but about one magnetic run in fifty ended in another state."}, "notes": ["A learned potential took the relaxation's first steps, and DFT finished it. No distortion of lower symmetry was looked for, except any that an order of spins or orbitals brings, so the crystal may be unstable against one.", "The hull is built from a list of measured and predicted phases of these elements, in the same method. Most of those were relaxed by a learned potential and then loosely by DFT, which in a few left the potential's cell as it was.", "The states at the Fermi level are averaged over about 0.1 eV.", "A label such as Zn1 counts that element's sites, in the structure's order.", "The formation energy is relative to hcp Lu (ferromagnetic in r²SCAN, unlike the real metal; the moments lower that metal by about 25 meV per Lu atom) and hcp Zn."], "values": {"formation_energy_eV_per_atom": -0.239, "energy_above_hull_meV_per_atom": 0, "cohesive_energy_eV_per_atom": 2.01, "band_gap_eV": 0.0, "states_at_fermi_level_per_eV_per_atom": 0.21, "unenhanced_sommerfeld_coefficient_mJ_per_K2_per_mol_of_atoms": 0.5, "density_g_per_cm3": 8.43, "volume_Å3_per_atom": 15.15, "magnetic_order": "none", "dimensions_of_bonding": 3, "is_polar": false, "nearest_neighbours_Å": {"Zn–Zn": 2.49, "Lu–Zn": 3.03}, "neighbours": {"Lu": "19 Zn at 3.03 to 3.38 Å", "Zn1": "13 Zn at 2.58 to 2.92 Å and 1 Lu at 3.03 Å", "Zn2": "10 Zn (4 at 2.53, 4 at 2.58 and 2 at 2.68 Å) and 2 Lu at 3.34 Å [icosahedron]", "Zn3": "10 Zn at 2.53 to 2.92 Å and 2 Lu at 3.09 Å", "Zn4": "9 Zn at 2.49 to 2.81 Å and 3 Lu (1 at 3.15, 1 at 3.28 and 1 at 3.38 Å) [distorted icosahedron]"}, "lowest_mixture_of_other_formulas": [{"formula": "Lu3Zn22", "space_group": "I4_1/amd", "share_of_atoms": 0.598, "formation_energy_eV_per_atom": -0.252, "structure_is_by_analogy": true}, {"formula": "LuZn11", "space_group": "Pm-3m", "share_of_atoms": 0.402, "formation_energy_eV_per_atom": -0.199, "structure_is_by_analogy": true}], "energy_above_that_mixture_meV_per_atom": -8}, "measured": ["Measured at an unlisted temperature: a = 8.922 Å and c = 13.102 Å (Journal of the Less-Common Metals 127, 189, 1987; COD 1522907). The relaxed volume is 4.4% smaller. In the measured cell, the relaxed fractional coordinates put every atom within 0.02 Å of its measured place.", "Measured: volume 15.85 Å³/atom (diffraction)."], "structure": {"cell": {"a": 8.789, "c": 12.913}, "sites": [["Lu", "6c", 0, 0, 0.3346], ["Zn", "6c", 0, 0, 0.0998], ["Zn", "9d", 0.5, 0, 0.5], ["Zn", "18f", 0.2987, 0, 0], ["Zn", "18h", 0.1619, 0.8381, 0.4858]], "relaxed_in": "r²SCAN", "before_relaxation": {"source": "a measured one from the Crystallography Open Database", "space_group": "R-3m", "cell": {"a": 8.922, "c": 13.102}, "sites": [["Lu", "6c", 0, 0, 0.3351], ["Zn", "6c", 0, 0, 0.1008], ["Zn", "9d", 0.5, 0, 0.5], ["Zn", "18f", 0.2996, 0, 0], ["Zn", "18h", 0.1616, 0.8384, 0.4854]]}}, "notes_on_the_results": {"notes": ["Another structure of this formula, one from the Materials Project in space group P6_3/mmc, lies 2 meV per atom above the crystal, which counts as a tie, and has nearly the same volume.", "The relaxed crystal is itself among the listed phases, one from the Materials Project, and the Materials Project or the COD lists a sample in its space group.", "No lower state came from starting with parallel spins.", "Its electrons could fill whole bands, but these overlap the next by at least 0.76 eV."]}, "run_times": {"relaxation_and_ground_state": ["r²SCAN single point, 2 runs (19 atoms): 15 s (32 k-points, spin-polarised) and 15 s (112 k-points, light settings) on 4 vCPUs (AMD EPYC).", "r²SCAN single point, 3 runs (19 atoms): from 7 s (112 k-points, spin-polarised, light settings) to 14 s (400 k-points) on 16 vCPUs (AMD EPYC), summing to 31 s.", "r²SCAN relaxation, 2 runs (19 atoms, 4 steps): 14 s (175 k-points) and 20 s (400 k-points) on 16 vCPUs (AMD EPYC).", "r²SCAN single point with band energies (19 atoms, 175 k-points, bands at 98 k-points): 20 s on 16 vCPUs (AMD EPYC).", "Together these used 25 vCPU-minutes."]}}